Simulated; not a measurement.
{"material": "amorphous Zr₀.₇Si₀.₃O₂ on monolayer WSe₂", "family": "amorphous insulators on monolayer channels", "design": {"channel": "WSe2", "host": "Zr", "guest": "Si", "share": 0.3, "nitrogen": 0}, "what": "one periodic stack of amorphous Zr₀.₇Si₀.₃O₂ and monolayer WSe₂, with two interfaces", "formula": "W12Zr28H8O84Se24Si12", "method": "A stack is periodic, with one perfect trigonal prismatic sheet of 12 formula units between the two faces of a film of the insulator. The film was melted and quenched alone by the learned potential PET-MAD, with every mass set to 25 u, and four hydrogens on each face, which extra anions balance (two H₂O in an oxide). Restraints kept it within 21 Å, the anions apart, and each hydrogen on an anion near its face. That potential, with D3's dispersion, laid the sheet on the film and set the stack's height. Then r²SCAN+rVV10 relaxed its atoms for up to about eight steps at Γ, and r²SCAN at one other k-point lined up the sheet and the film's middle by the potentials at their atoms. The insulator's edges are medians over 6 cells of the glass alone, which PET-MAD quenched and r²SCAN relaxed. They are from PBE0 with 1/ε∞ of exact exchange, in one snapshot of PET-MAD's zero-point and 300 K vibrations. The sheet is cut from the 2H crystal, as r²SCAN+rVV10 relaxes that. Its edges are the free sheet's in HSE06, each moved as spin–orbit coupling moves r²SCAN's. The code is our DFT code, but for the crystal, the spin–orbit shifts and the glass's ε∞, which are VASP's.", "check_against_measurements": {"summary": "This method failed its check, against 20 barriers for holes by photoemission on MoS₂ and WS₂ of one or more layers. A change of insulator was 1.31 eV off (root mean square), where 0.5 was allowed and predicting no change gives 1.28. The values were 1.0 eV off, and the worst, one each of TiO₂ and ZnO, 2.5 eV. Three changes of channel on silica were 0.95 eV off, against 0.57. Six conduction edges by internal photoemission were from 0.4 eV too low to 1.4 eV too high. These figures are from before hydrogen was tethered to the anions in the melt. The channel's gap, which the barrier for electrons subtracts, is unchecked, as are the density, the permittivity and the bonds.", "properties": {}}, "caveats": ["The barriers rest on the dipoles of the film's faces, which the potential and the assumed amount of hydrogen set, and the standard errors leave that out. The potential feels no long-range field, and nothing keeps a film unpolarised. So a stack's barriers are for the film's middle, between faces whose own can differ by 2 eV. An insulator that is grown on a sheet may meet it quite differently, and its screening of the sheet's gap isn't included.", "A stack has a gap if r²SCAN gives it over 0.3 eV at its one k-point. The others are averaged in, and the mean is unsound if they are the majority.", "By our own rule, a cell is partly crystallised if its cations' strongest Bragg peak is over half a perfect crystal's. Glassy ones have 0.15 to 0.4 of it, and some lie between.", "The hybrid's gaps of these glasses can miss those of real films by about 2 eV either way. Silica's is 9.9 eV against a measured 8.9 (Afanas'ev and Stesmans, 2000).", "The quick quench leaves defects in some films, such as molecules of water, or silicon with under four anions."], "this_stack": {"electron_barrier_ev": 1.05, "hole_barrier_ev": 3.412, "r2scan_gap_at_one_k_point_ev": 2.281}, "mean_of_all_stacks": {"electron_barrier_ev": 1.121, "hole_barrier_ev": 3.341, "percent_with_a_gap": 100.0}, "partly_crystallised": false, "strongest_bragg_peak_of_the_cations": 0.246, "closest_pair_across_without_hydrogen": {"atoms": "Se–O", "angstrom": 3.12}, "hydrogens_on_no_anion": 0, "oxygens_with_two_or_more_hydrogens": 1, "silicons_with_under_four_anions": 0, "quench_ps": 14.7, "structure_from_learned_potential": {"lattice_angstrom": [[11.424, 0.0, 0.0], [-5.712, 9.894, 0.0], [0.0, 0.0, 24.952]], "sites_fractional": [["W", 0.1659, 0.6739, 0.0538], ["Se", 0.8332, 0.3405, 0.9873], ["Se", 0.8322, 0.3403, 0.1206], ["W", 0.3328, 0.0079, 0.0538], ["Se", 0.9994, 0.674, 0.9873], ["Se", 0.9986, 0.675, 0.1196], ["W", 0.1667, 0.1748, 0.0539], ["Se", 0.8328, 0.8406, 0.987], ["Se", 0.8323, 0.8405, 0.1203], ["W", 0.333, 0.5075, 0.0537], ["Se", 0.9998, 0.1745, 0.9878], ["Se", 0.9987, 0.1732, 0.1207], ["W", 0.4985, 0.8397, 0.0536], ["Se", 0.1657, 0.5072, 0.9872], ["Se", 0.1661, 0.5075, 0.1206], ["W", 0.4997, 0.3414, 0.0533], ["Se", 0.1668, 0.0083, 0.9875], ["Se", 0.1658, 0.0078, 0.1203], ["W", 0.6655, 0.6736, 0.0535], ["Se", 0.3327, 0.3408, 0.9867], ["Se", 0.3337, 0.3415, 0.1199], ["W", 0.8321, 0.0068, 0.0538], ["Se", 0.4991, 0.6737, 0.9868], ["Se", 0.4995, 0.674, 0.1205], ["W", 0.6661, 0.1739, 0.0537], ["Se", 0.3319, 0.8405, 0.9871], ["Se", 0.3324, 0.8408, 0.1204], ["W", 0.8322, 0.5068, 0.0537], ["Se", 0.4998, 0.1739, 0.9869], ["Se", 0.4998, 0.1751, 0.1199], ["W", 0.9994, 0.8415, 0.0536], ["Se", 0.6667, 0.5076, 0.9867], ["Se", 0.6657, 0.5075, 0.1204], ["W", 0.9993, 0.3408, 0.0542], ["Se", 0.6654, 0.0068, 0.9872], ["Se", 0.6652, 0.0061, 0.1198], ["Zr", 0.6576, 0.1395, 0.5175], ["O", 0.6674, 0.6583, 0.3715], ["O", 0.7213, 0.093, 0.2401], ["O", 0.118, 0.2501, 0.4211], ["O", 0.8371, 0.1217, 0.7554], ["O", 0.0812, 0.4501, 0.4633], ["O", 0.4233, 0.9534, 0.7083], ["Si", 0.6827, 0.8117, 0.3679], ["Si", 0.1164, 0.8917, 0.8169], ["O", 0.7175, 0.2505, 0.5905], ["Zr", 0.8715, 0.4158, 0.4511], ["Si", 0.6466, 0.7061, 0.7353], ["Zr", 0.8793, 0.7245, 0.3997], ["O", 0.5061, 0.9816, 0.4739], ["O", 0.3385, 0.8313, 0.2685], ["O", 0.7876, 0.7279, 0.7143], ["O", 0.3733, 0.2848, 0.5869], ["O", 0.9429, 0.4003, 0.375], ["O", 0.1004, 0.9991, 0.5893], ["Zr", 0.4086, 0.286, 0.4999], ["Zr", 0.3747, 0.7211, 0.3243], ["O", 0.788, 0.4659, 0.5102], ["O", 0.8184, 0.3928, 0.273], ["O", 0.061, 0.1807, 0.6953], ["Zr", 0.835, 0.3482, 0.7454], ["O", 0.2512, 0.7182, 0.6662], ["O", 0.8074, 0.0145, 0.6572], ["O", 0.3217, 0.6436, 0.7849], ["Zr", 0.4496, 0.0474, 0.7763], ["O", 0.4061, 0.8627, 0.3868], ["O", 0.4544, 0.1086, 0.2481], ["O", 0.5538, 0.2955, 0.3241], ["Zr", 0.4955, 0.0683, 0.4007], ["O", 0.6703, 0.8044, 0.7858], ["O", 0.2091, 0.0592, 0.6864], ["O", 0.0391, 0.8026, 0.6584], ["O", 0.3618, 0.1484, 0.4307], ["O", 0.3536, 0.0284, 0.3381], ["Zr", 0.922, 0.3247, 0.5949], ["Zr", 0.6617, 0.2052, 0.2803], ["O", 0.2237, 0.3401, 0.7885], ["O", 0.3148, 0.4231, 0.5055], ["O", 0.5727, 0.7385, 0.6864], ["Zr", 0.9506, 0.5395, 0.3187], ["O", 0.1587, 0.3632, 0.3141], ["O", 0.1924, 0.16, 0.5023], ["Zr", 0.8023, 0.6278, 0.5485], ["Zr", 0.9275, 0.6745, 0.715], ["Si", 0.1324, 0.5641, 0.6672], ["O", 0.6363, 0.11, 0.3467], ["O", 0.0975, 0.0174, 0.7977], ["O", 0.0041, 0.7132, 0.5456], ["O", 0.3529, 0.3512, 0.6983], ["Si", 0.3643, 0.8732, 0.6521], ["O", 0.6358, 0.234, 0.763], ["O", 0.368, 0.5768, 0.2741], ["O", 0.4978, 0.6921, 0.5109], ["Zr", 0.1401, 0.4464, 0.3815], ["O", 0.1956, 0.9653, 0.2597], ["O", 0.559, 0.4935, 0.54], ["O", 0.4007, 0.3997, 0.3342], ["O", 0.0028, 0.6642, 0.4429], ["O", 0.2729, 0.9296, 0.8134], ["O", 0.5407, 0.277, 0.6691], ["O", 0.0652, 0.855, 0.8793], ["O", 0.2878, 0.9373, 0.6181], ["O", 0.7651, 0.4808, 0.7387], ["O", 0.8907, 0.2702, 0.6757], ["Si", 0.4454, 0.5449, 0.5397], ["O", 0.0605, 0.9067, 0.3894], ["O", 0.3959, 0.2032, 0.7752], ["O", 0.1319, 0.9202, 0.4889], ["O", 0.947, 0.7204, 0.3176], ["O", 0.1526, 0.604, 0.334], ["O", 0.7285, 0.7711, 0.5728], ["O", 0.8009, 0.728, 0.4736], ["O", 0.2027, 0.4729, 0.6827], ["O", 0.5215, 0.4094, 0.4414], ["Zr", 0.7399, 0.8622, 0.5003], ["O", 0.3116, 0.316, 0.2438], ["O", 0.5812, 0.8111, 0.3241], ["Zr", 0.202, 0.1703, 0.7485], ["Zr", 0.7244, 0.9845, 0.8122], ["Zr", 0.5852, 0.4557, 0.3716], ["O", 0.5205, 0.2115, 0.5297], ["Zr", 0.0277, 0.93, 0.305], ["Si", 0.0989, 0.7586, 0.4929], ["Zr", 0.0984, 0.3006, 0.4968], ["O", 0.8466, 0.8902, 0.3603], ["O", 0.7497, 0.5231, 0.6167], ["Zr", 0.2618, 0.3435, 0.6278], ["Si", 0.9048, 0.1384, 0.6961], ["O", 0.8288, 0.0137, 0.8772], ["Zr", 0.3597, 0.2096, 0.2944], ["O", 0.1785, 0.1265, 0.3344], ["O", 0.0598, 0.6199, 0.2378], ["O", 0.7943, 0.5126, 0.3836], ["O", 0.3345, 0.611, 0.4001], ["O", 0.0097, 0.5379, 0.7088], ["Zr", 0.1704, 0.0947, 0.4143], ["Zr", 0.3309, 0.4995, 0.7479], ["O", 0.938, 0.9784, 0.2509], ["Si", 0.3343, 0.9669, 0.277], ["Zr", 0.594, 0.3421, 0.5974], ["Si", 0.1588, 0.9488, 0.6397], ["Si", 0.3054, 0.4197, 0.2874], ["O", 0.6901, 0.2327, 0.4445], ["Si", 0.085, 0.0078, 0.5266], ["O", 0.0541, 0.5122, 0.6094], ["O", 0.08, 0.2829, 0.5815], ["Zr", 0.4039, 0.7712, 0.4568], ["O", 0.5622, 0.9957, 0.8208], ["O", 0.6442, 0.8475, 0.4275], ["O", 0.8853, 0.2671, 0.5133], ["O", 0.9473, 0.0002, 0.5045], ["O", 0.5418, 0.5472, 0.754], ["Zr", 0.5507, 0.3607, 0.7364], ["Zr", 0.6494, 0.8627, 0.6226], ["O", 0.9279, 0.3795, 0.8131], ["O", 0.698, 0.9871, 0.5442], ["O", 0.238, 0.7538, 0.4909], ["O", 0.4869, 0.8823, 0.6167], ["O", 0.0243, 0.7611, 0.7797], ["O", 0.384, 0.5326, 0.5992], ["H", 0.0527, 0.5553, 0.2112], ["H", 0.1556, 0.6859, 0.2421], ["H", 0.8883, 0.0259, 0.2482], ["H", 0.6794, 0.9979, 0.2481], ["H", 0.3179, 0.7219, 0.796], ["H", 0.8925, 0.0797, 0.9017], ["H", 0.9872, 0.8636, 0.8865], ["H", 0.0221, 0.4137, 0.8204]]}, "structure_after_r2scan": {"lattice_angstrom": [[11.424, 0.0, 0.0], [-5.712, 9.894, 0.0], [0.0, 0.0, 24.952]], "sites_fractional": [["W", 0.0785, 0.6566, 0.0584], ["Se", 0.7444, 0.3223, 0.992], ["Se", 0.7435, 0.3215, 0.1265], ["W", 0.2445, 0.9887, 0.0579], ["Se", 0.9107, 0.6553, 0.9921], ["Se", 0.9117, 0.656, 0.1259], ["W", 0.0799, 0.1558, 0.0582], ["Se", 0.7447, 0.8219, 0.9921], ["Se", 0.7451, 0.8224, 0.1262], ["W", 0.2456, 0.4888, 0.0582], ["Se", 0.9121, 0.157, 0.9931], ["Se", 0.9136, 0.1555, 0.1253], ["W", 0.4111, 0.8218, 0.0581], ["Se", 0.0774, 0.4888, 0.9919], ["Se", 0.0787, 0.4888, 0.1248], ["W", 0.4113, 0.3227, 0.0583], ["Se", 0.0776, 0.9882, 0.9911], ["Se", 0.0795, 0.9896, 0.1255], ["W", 0.5784, 0.6558, 0.059], ["Se", 0.2455, 0.3226, 0.9909], ["Se", 0.2447, 0.3223, 0.1252], ["W", 0.7445, 0.9883, 0.059], ["Se", 0.4124, 0.6555, 0.9914], ["Se", 0.4111, 0.6556, 0.1255], ["W", 0.578, 0.1555, 0.0588], ["Se", 0.2447, 0.8219, 0.991], ["Se", 0.2458, 0.8236, 0.125], ["W", 0.7445, 0.4885, 0.0592], ["Se", 0.4121, 0.156, 0.9914], ["Se", 0.4099, 0.1555, 0.125], ["W", 0.9117, 0.8228, 0.0589], ["Se", 0.579, 0.4897, 0.9919], ["Se", 0.5774, 0.4884, 0.126], ["W", 0.9103, 0.3224, 0.0592], ["Se", 0.5787, 0.9892, 0.9916], ["Se", 0.5765, 0.9874, 0.1254], ["Zr", 0.7021, 0.1645, 0.5113], ["O", 0.7143, 0.6805, 0.3767], ["O", 0.7574, 0.1254, 0.2318], ["O", 0.1656, 0.279, 0.4217], ["O", 0.8108, 0.1041, 0.7581], ["O", 0.1275, 0.4757, 0.4645], ["O", 0.44, 0.9481, 0.7011], ["Si", 0.7267, 0.8322, 0.3702], ["Si", 0.104, 0.8568, 0.806], ["O", 0.7526, 0.264, 0.5869], ["Zr", 0.9208, 0.451, 0.4515], ["Si", 0.6365, 0.6783, 0.742], ["Zr", 0.924, 0.7522, 0.403], ["O", 0.5515, 0.0169, 0.4663], ["O", 0.3901, 0.8601, 0.2634], ["O", 0.7582, 0.6962, 0.7043], ["O", 0.4184, 0.3046, 0.5849], ["O", 0.9949, 0.4335, 0.3759], ["O", 0.124, 0.0061, 0.5861], ["Zr", 0.4476, 0.3063, 0.498], ["Zr", 0.4221, 0.7481, 0.3198], ["O", 0.8402, 0.4979, 0.5142], ["O", 0.8564, 0.4218, 0.2767], ["O", 0.0229, 0.1187, 0.7039], ["Zr", 0.8299, 0.3265, 0.7448], ["O", 0.2465, 0.7083, 0.6709], ["O", 0.7679, 0.9702, 0.6654], ["O", 0.298, 0.6071, 0.787], ["Zr", 0.4416, 0.0234, 0.7716], ["O", 0.4567, 0.8911, 0.3813], ["O", 0.4978, 0.1386, 0.2475], ["O", 0.5894, 0.2965, 0.3357], ["Zr", 0.542, 0.1011, 0.3929], ["O", 0.6827, 0.7838, 0.7909], ["O", 0.196, 0.016, 0.6869], ["O", 0.0127, 0.7799, 0.6389], ["O", 0.4013, 0.1722, 0.4284], ["O", 0.3889, 0.0444, 0.3344], ["Zr", 0.9478, 0.3112, 0.5972], ["Zr", 0.706, 0.2309, 0.2784], ["O", 0.2199, 0.3127, 0.7825], ["O", 0.3538, 0.4454, 0.5161], ["O", 0.5362, 0.7008, 0.701], ["Zr", 0.9995, 0.5686, 0.3194], ["O", 0.2224, 0.396, 0.3179], ["O", 0.2331, 0.1818, 0.5021], ["Zr", 0.8706, 0.6622, 0.5562], ["Zr", 0.9027, 0.6436, 0.6995], ["Si", 0.1352, 0.5515, 0.6678], ["O", 0.6842, 0.1269, 0.3423], ["O", 0.0964, 0.9949, 0.7986], ["O", 0.0664, 0.7317, 0.5428], ["O", 0.3592, 0.3424, 0.6918], ["Si", 0.366, 0.8549, 0.6495], ["O", 0.6291, 0.2159, 0.7619], ["O", 0.4153, 0.6047, 0.2687], ["O", 0.5471, 0.7136, 0.5081], ["Zr", 0.1921, 0.4777, 0.3827], ["O", 0.2337, 0.9816, 0.2556], ["O", 0.6061, 0.51, 0.5374], ["O", 0.4696, 0.4356, 0.3256], ["O", 0.0554, 0.691, 0.4399], ["O", 0.2594, 0.8912, 0.7995], ["O", 0.5692, 0.2865, 0.6638], ["O", 0.055, 0.7955, 0.8663], ["O", 0.2846, 0.9125, 0.6148], ["O", 0.7627, 0.4627, 0.7373], ["O", 0.889, 0.2408, 0.6753], ["Si", 0.5016, 0.571, 0.5381], ["O", 0.1054, 0.9308, 0.3877], ["O", 0.3874, 0.1763, 0.7679], ["O", 0.1725, 0.9433, 0.4864], ["O", 0.9858, 0.7409, 0.3202], ["O", 0.2032, 0.6315, 0.3321], ["O", 0.7566, 0.7794, 0.5767], ["O", 0.8599, 0.7565, 0.4806], ["O", 0.2154, 0.467, 0.6784], ["O", 0.5375, 0.4376, 0.439], ["Zr", 0.7764, 0.879, 0.5056], ["O", 0.3527, 0.336, 0.2424], ["O", 0.627, 0.8272, 0.3247], ["Zr", 0.1869, 0.137, 0.745], ["Zr", 0.7097, 0.961, 0.8151], ["Zr", 0.6326, 0.4758, 0.3745], ["O", 0.5637, 0.2359, 0.5246], ["Zr", 0.0719, 0.9486, 0.3042], ["Si", 0.154, 0.7862, 0.4889], ["Zr", 0.1329, 0.3191, 0.497], ["O", 0.8908, 0.9129, 0.3638], ["O", 0.7923, 0.5376, 0.6213], ["Zr", 0.3138, 0.3788, 0.6193], ["Si", 0.8756, 0.0986, 0.7], ["O", 0.8106, 0.0082, 0.8805], ["Zr", 0.4045, 0.2346, 0.2942], ["O", 0.2238, 0.15, 0.3329], ["O", 0.0968, 0.6435, 0.2384], ["O", 0.8385, 0.5373, 0.3893], ["O", 0.3852, 0.6406, 0.3982], ["O", 0.003, 0.5141, 0.7052], ["Zr", 0.2109, 0.1191, 0.4129], ["Zr", 0.3304, 0.4798, 0.7478], ["O", 0.9676, 0.9864, 0.2538], ["Si", 0.3755, 0.99, 0.2725], ["Zr", 0.6355, 0.3602, 0.594], ["Si", 0.154, 0.9253, 0.6341], ["Si", 0.3603, 0.4504, 0.2841], ["O", 0.7434, 0.2712, 0.4413], ["Si", 0.122, 0.0288, 0.5237], ["O", 0.0658, 0.5022, 0.6081], ["O", 0.1227, 0.2925, 0.5818], ["Zr", 0.4621, 0.806, 0.4512], ["O", 0.5448, 0.9661, 0.8191], ["O", 0.6868, 0.8692, 0.4293], ["O", 0.9303, 0.2826, 0.5133], ["O", 0.9873, 0.0272, 0.5018], ["O", 0.5384, 0.5199, 0.7621], ["Zr", 0.5483, 0.3397, 0.7348], ["Zr", 0.6242, 0.8009, 0.6319], ["O", 0.9188, 0.3667, 0.8127], ["O", 0.7345, 0.0119, 0.5375], ["O", 0.2953, 0.7879, 0.4855], ["O", 0.4802, 0.8434, 0.6145], ["O", 0.0098, 0.7486, 0.7604], ["O", 0.4667, 0.5796, 0.6018], ["H", 0.073, 0.5841, 0.2074], ["H", 0.1942, 0.7049, 0.2375], ["H", 0.8984, 0.0106, 0.2531], ["H", 0.7107, 0.0292, 0.226], ["H", 0.2875, 0.6832, 0.7958], ["H", 0.8527, 0.0728, 0.9091], ["H", 0.9717, 0.7883, 0.8781], ["H", 0.0088, 0.404, 0.8268]]}, "definitions": "The barrier for holes is the channel's valence edge less the insulator's, and that for electrons is the insulator's conduction edge less the channel's. By our own rule, the glass's valence edge passes over one filled level for every 20 anions, which in oxides usually puts it 0.2 to 0.7 eV under the highest, and with nitrogen can put it further. Its conduction edge passes over up to as many empty levels that are spread over fewer than ten atoms.", "run_times": ["r²SCAN and HSE06 on the channel in our DFT code, 2 runs (3 to 12 atoms): 24 to 45 s each on 16 vCPUs (AMD EPYC, Intel Xeon).", "melt, quench and vibrations of the glass with PET-MAD, 6 runs (102 atoms): 1,764 to 1,959 s each on 4 vCPUs (AMD EPYC).", "r²SCAN relaxation of the glass in our DFT code, 6 runs (102 atoms): 129 to 312 s each on 16 vCPUs (AMD EPYC, Intel Xeon).", "levels of the glass in our DFT code, once with HSE06 and twice with dielectric-dependent PBE0, 6 runs (102 atoms): 191 to 314 s each on 16 vCPUs (AMD EPYC, Intel Xeon).", "melt and quench of the film with PET-MAD, 16 runs (132 atoms): 923 to 4,598 s each on 4 vCPUs (AMD EPYC, Intel Xeon).", "relaxation of the sheet on the film with PET-MAD and D3, 16 runs (168 atoms): 529 to 908 s each on 4 vCPUs (AMD EPYC).", "r²SCAN+rVV10 relaxation of the stack in our DFT code, 16 runs (168 atoms): 75 to 250 s each on 16 vCPUs (AMD EPYC, Intel Xeon)."]}